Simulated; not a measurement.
{"formula": "SiC", "crystal": "4H-SiC", "space_group": "P6_3mc", "property": "how much a point defect lowers the lattice thermal conductivity", "of": {"defect": "Zn on C's site", "site": "2b (0.3333, 0.6667, 0.4381)", "charge": -1, "unpaired_electrons": 1, "guest's_distance_from_that_site_in_r²SCAN_Å": 0.05, "masses_amu": {"Zn": 65.4, "C": 12.0}, "1e20_per_cm3_as_percent_of_the_atoms": 0.1}, "series": ["Defects on C's site in 4H-SiC, at a charge of −1, as scatterers of heat", "Zn on C's site in 4H-SiC, at each charge, as a scatterer of heat", "Zn on C's site in different crystals, at a charge of −1, as a scatterer of heat"], "method": {"programs": "VASP 6.6.1 for the forces, phono3py 4.13 for three-phonon scattering and the Boltzmann equation, FourPhonon 1.3 for four-phonon scattering, and our own scripts for the sum over the three lowest branches, isotope scattering (by Tamura's formula), relaxations, force constants and T-matrix", "steps": ["The defect's spin and starting structure were taken from a separate search of ours in VASP, among several structures. By that search's energies in r²SCAN, set against HSE06's band edges, this is its stable charge for Fermi levels from 2.37 to 2.88 eV above the valence-band top, in a gap of 3.14 eV.", "It was relaxed in r²SCAN in supercells of 72 and 256 sites, and from r²SCAN's structure in HSE06 and in PBEsol in 72, each at that method's own lattice constants, in a uniform background charge, with its spin held. Since one k-point can distort a defect in the small supercell, r²SCAN relaxed it there with 3 symmetric ones, and the force that one alone then leaves was taken out of the other two methods' relaxations. Its distances and stretching constants are given for the large supercell in r²SCAN, and for the small one in the other two. ", "In each of those, force constants were calculated for the guest and its first neighbours, and for any far-moved or spin-bearing atoms and their neighbours, by moves of ±0.02 Å, with symmetry used for equivalent atoms. In r²SCAN's small supercell that was done for the nearest 17 atoms, out to about the second neighbours, and every method takes the outer ones' part from there. HSE06 and PBEsol take the change from the small supercell to the large one from r²SCAN. Further out, to about 8 Å, the change in the force constants comes from the defect's strain and the pure crystal's third-order constants.", "Each phonon's rate of scattering is the T-matrix's, which holds to all orders for one defect in an endless crystal (after Mingo and others, 2010). It's averaged over the defect's orientations, multiplied by the concentration, and added to the phonon's other rates. A rate that is given for a frequency is a weighted mean over the phonons within about 12% of it, each scaled to it as the fourth power (or within about 20% and as the square, for the pure crystal's). So near a sharp resonance it can be far from the rate at that very frequency. Mass and bonds interfere, so their separate parts don't add up to the whole. A resonance here is a frequency at which one scattering channel's phase shift rises through an odd multiple of π/2, where that channel scatters as strongly as it can. It may be sharp or very broad, and is counted only if the shift goes on by at least 0.1π before it falls back. The shifts are found with the crystal's spectrum smoothed over about 0.2% of its highest frequency, so a resonance that needs a sharper feature of that spectrum, such as a flat band's edge, isn't counted. In 200 tests on coarser grids of frequencies and wavevectors, 96% gave the same result within 3%. In the others the lowest resonance moved by up to 60%, or was found on only one grid.", "The pure crystal was relaxed in each method, at 0 K and with no thermal expansion. HSE06's was relaxed in r²SCAN with the hybrid's change in the forces and stress added, as found in a supercell of 72 atoms.", "Its harmonic force constants come from moving each atom by ±0.02 Å, in r²SCAN in a supercell of 256 atoms. HSE06's and PBEsol's are those, plus the method's own difference from r²SCAN in 72 atoms. Each supercell has one k-point, away from Γ, and a cutoff of 420 eV. The dipoles' long-range part has VASP's Born charges in PBEsol, and the electronic permittivity in r²SCAN from our DFT code. It's multiplied by 1.02 in HSE06 and 0.92 in PBEsol, as fitted to their distant force constants.", "Its third- and fourth-order constants were fitted to the forces in small, randomly shaken supercells, in r²SCAN and in PBEsol. HSE06 has no fit of its own. It takes r²SCAN's, with the third order multiplied by 1.03, the ratio of the two methods' cubic forces in one shaken supercell.", "The conductivity is the lattice's alone, with three-phonon, four-phonon and natural isotope scattering, and is a mean over directions unless one is named. Relaxation times were summed over a mesh of 3,703 wavevectors, except in the three lowest branches, which our own script summed over 6,000 distinct ones that crowd towards Γ. There the three- and four-phonon rates are interpolated, with the three-phonon ones near Γ calculated on meshes two and four times as fine. For longer waves than were calculated, both are taken to fall as the square of the frequency. What the full solution of the Boltzmann equation adds to the relaxation times' result was taken from a mesh of 1,125 wavevectors, and the tunnelling between branches was added."], "known_error": "This method missed our pass mark against measurements at 300 K. For 11 impurities that give few free carriers, r²SCAN's added thermal resistivity is typically off by a factor of 1.6, either way, where the mark was 1.5. The worst three are off by 2.5 to 3, and the conductivity itself typically by 22%. Of 21 pairs of their samples that differ clearly, 15 are in the right order. A twelfth impurity gave no result. It's much worse for dopants that give free carriers. For five in Si, 3C-SiC and GaN, the measured added resistivity is typically four times r²SCAN's, and can be far more, probably because the carriers' own scattering is left out. So these values aren't those of a crystal with that many free carriers. The change in the force constants is cut off beyond the nearest atoms, in every method alike. Against r²SCAN's own forces for a frozen sound wave, on ten dopants, that put the bonds' part of the scattering off by about 10% in the middle of the acoustic band, and by a typical factor of 1.5 (2.7 at worst) at the lowest frequencies tested, either way. Against published calculations of 12 defects, r²SCAN's added resistivity is within 40% for nine. For three shallow dopants it's about two to four times smaller than theirs, which we haven't explained."}, "results": {"r²SCAN": {"mean_conductivity_at_300_K_without_free_carriers_W_per_m_K": {"pure": 412, "1e17 per cm³": 406, "1e18 per cm³": 369, "1e19 per cm³": 256, "1e20 per cm³": 109, "1e21 per cm³": 32.3}, "defects_per_cm3_that_lower_it_by": {"a tenth": 9.5e+17, "half": 2.1e+19}, "with_1e20_defects_per_cm3": {"fall_at_300_K_percent": 73, "added_thermal_resistivity_at_300_K_m_K_per_kW": 6.7, "conductivity_at_300_K_with_part_of_the_scattering_W_per_m_K": {"the change of mass alone": 202, "the change of the bonds alone": 124}, "other_conductivities_W_per_m_K": {"across c, at 300 K": {"pure": 438, "with_defects": 107}, "along c, at 300 K": {"pure": 360, "with_defects": 113}, "at 200 K": {"pure": 898, "with_defects": 160}, "at 400 K": {"pure": 260, "with_defects": 87.2}, "at 600 K": {"pure": 150, "with_defects": 64.8}, "with boundaries that limit free paths to 20 nm, at 300 K": {"pure": 32.1, "with_defects": 21.4}, "with boundaries that limit free paths to 100 nm, at 300 K": {"pure": 93.8, "with_defects": 39.0}, "with boundaries that limit free paths to 1000 nm, at 300 K": {"pure": 233, "with_defects": 57.8}}, "below_which_half_of_the_heat_is_carried_by_relaxation_times_at_300_K": {"frequency_THz": {"pure": 5.1}, "free_path_nm": {"pure": 700}}, "mean_scattering_rates_of_phonons_at_300_K_per_ns": {"2 THz": {"by_the_defects": 3.6, "by_their_mass_alone": 0.29, "by_their_bonds_alone": 2.7, "in_the_pure_crystal": 1.9}, "3 THz": {"by_the_defects": 43, "by_their_mass_alone": 1.8, "by_their_bonds_alone": 21, "in_the_pure_crystal": 6.6}, "4 THz": {"by_the_defects": 480, "by_their_mass_alone": 7.8, "by_their_bonds_alone": 130, "in_the_pure_crystal": 6.6}, "6 THz": {"by_the_defects": 220, "by_their_mass_alone": 120, "by_their_bonds_alone": 220, "in_the_pure_crystal": 22}, "8 THz": {"by_the_defects": 200, "by_their_mass_alone": 130, "by_their_bonds_alone": 240, "in_the_pure_crystal": 30}, "12 THz": {"by_the_defects": 150, "by_their_mass_alone": 57, "by_their_bonds_alone": 140, "in_the_pure_crystal": 100}}}, "lowest_resonance": {"frequency_THz": 4.0}, "the_guest's_neighbours": [{"to": "3 Si", "distance_Å": 2.11, "stretching_constant_eV_per_Å2": 14.9}, {"to": "1 Si", "distance_Å": 2.14, "stretching_constant_eV_per_Å2": 12.3}], "C's_neighbours_in_the_pure_crystal": [{"to": "3 Si", "distance_Å": 1.88, "stretching_constant_eV_per_Å2": 10.3}, {"to": "1 Si", "distance_Å": 1.89, "stretching_constant_eV_per_Å2": 9.6}], "principal_stiffnesses_against_moving_that_atom_alone_eV_per_Å2": {"Zn": [18.1, 23.4, 23.6], "C in the pure crystal": [25.0, 25.5, 25.5]}}, "HSE06": {"mean_conductivity_at_300_K_without_free_carriers_W_per_m_K": {"pure": 454, "1e17 per cm³": 447, "1e18 per cm³": 401, "1e19 per cm³": 257, "1e20 per cm³": 95.4, "1e21 per cm³": 26.1}, "defects_per_cm3_that_lower_it_by": {"a tenth": 8.2e+17, "half": 1.5e+19}, "with_1e20_defects_per_cm3": {"fall_at_300_K_percent": 79, "added_thermal_resistivity_at_300_K_m_K_per_kW": 8.3, "conductivity_at_300_K_with_part_of_the_scattering_W_per_m_K": {"the change of mass alone": 214, "the change of the bonds alone": 108}, "other_conductivities_W_per_m_K": {"across c, at 300 K": {"pure": 482, "with_defects": 93.9}, "along c, at 300 K": {"pure": 396, "with_defects": 98.3}, "at 200 K": {"pure": 973, "with_defects": 130}, "at 400 K": {"pure": 287, "with_defects": 79.5}, "at 600 K": {"pure": 165, "with_defects": 62.0}, "with boundaries that limit free paths to 20 nm, at 300 K": {"pure": 33.0, "with_defects": 21.8}, "with boundaries that limit free paths to 100 nm, at 300 K": {"pure": 98.2, "with_defects": 39.6}, "with boundaries that limit free paths to 1000 nm, at 300 K": {"pure": 251, "with_defects": 55.6}}, "below_which_half_of_the_heat_is_carried_by_relaxation_times_at_300_K": {"frequency_THz": {"pure": 5.1}, "free_path_nm": {"pure": 820}}, "mean_scattering_rates_of_phonons_at_300_K_per_ns": {"2 THz": {"by_the_defects": 16, "by_their_mass_alone": 0.29, "by_their_bonds_alone": 8.0, "in_the_pure_crystal": 1.8}, "3 THz": {"by_the_defects": 400, "by_their_mass_alone": 1.8, "by_their_bonds_alone": 140, "in_the_pure_crystal": 6.0}, "4 THz": {"by_the_defects": 110, "by_their_mass_alone": 7.8, "by_their_bonds_alone": 300, "in_the_pure_crystal": 5.9}, "6 THz": {"by_the_defects": 230, "by_their_mass_alone": 120, "by_their_bonds_alone": 180, "in_the_pure_crystal": 20}, "8 THz": {"by_the_defects": 200, "by_their_mass_alone": 120, "by_their_bonds_alone": 240, "in_the_pure_crystal": 30}, "12 THz": {"by_the_defects": 160, "by_their_mass_alone": 56, "by_their_bonds_alone": 150, "in_the_pure_crystal": 91}}}, "lowest_resonance": {"frequency_THz": 2.8}, "the_guest's_neighbours": [{"to": "2 Si", "distance_Å": 2.11, "stretching_constant_eV_per_Å2": 15.4}, {"to": "1 Si", "distance_Å": 2.11, "stretching_constant_eV_per_Å2": 14.0}, {"to": "1 Si", "distance_Å": 2.14, "stretching_constant_eV_per_Å2": 12.4}], "C's_neighbours_in_the_pure_crystal": [{"to": "3 Si", "distance_Å": 1.88, "stretching_constant_eV_per_Å2": 10.8}, {"to": "1 Si", "distance_Å": 1.89, "stretching_constant_eV_per_Å2": 10.1}], "principal_stiffnesses_against_moving_that_atom_alone_eV_per_Å2": {"Zn": [15.9, 22.8, 23.8], "C in the pure crystal": [25.8, 26.3, 26.3]}}, "PBEsol": {"mean_conductivity_at_300_K_without_free_carriers_W_per_m_K": {"pure": 415, "1e17 per cm³": 407, "1e18 per cm³": 365, "1e19 per cm³": 245, "1e20 per cm³": 102, "1e21 per cm³": 29.9}, "defects_per_cm3_that_lower_it_by": {"a tenth": 7.8e+17, "half": 1.7e+19}, "with_1e20_defects_per_cm3": {"fall_at_300_K_percent": 75, "added_thermal_resistivity_at_300_K_m_K_per_kW": 7.4, "conductivity_at_300_K_with_part_of_the_scattering_W_per_m_K": {"the change of mass alone": 197, "the change of the bonds alone": 116}, "other_conductivities_W_per_m_K": {"across c, at 300 K": {"pure": 440, "with_defects": 100}, "along c, at 300 K": {"pure": 363, "with_defects": 105}, "at 200 K": {"pure": 888, "with_defects": 145}, "at 400 K": {"pure": 262, "with_defects": 81.7}, "at 600 K": {"pure": 151, "with_defects": 61.2}, "with boundaries that limit free paths to 20 nm, at 300 K": {"pure": 31.6, "with_defects": 20.7}, "with boundaries that limit free paths to 100 nm, at 300 K": {"pure": 92.0, "with_defects": 37.3}, "with boundaries that limit free paths to 1000 nm, at 300 K": {"pure": 230, "with_defects": 54.3}}, "below_which_half_of_the_heat_is_carried_by_relaxation_times_at_300_K": {"frequency_THz": {"pure": 4.9}, "free_path_nm": {"pure": 850}}, "mean_scattering_rates_of_phonons_at_300_K_per_ns": {"2 THz": {"by_the_defects": 4.9, "by_their_mass_alone": 0.34, "by_their_bonds_alone": 3.4, "in_the_pure_crystal": 2.2}, "3 THz": {"by_the_defects": 100, "by_their_mass_alone": 2.1, "by_their_bonds_alone": 29, "in_the_pure_crystal": 6.0}, "4 THz": {"by_the_defects": 450, "by_their_mass_alone": 9.8, "by_their_bonds_alone": 180, "in_the_pure_crystal": 5.8}, "6 THz": {"by_the_defects": 210, "by_their_mass_alone": 150, "by_their_bonds_alone": 270, "in_the_pure_crystal": 23}, "8 THz": {"by_the_defects": 200, "by_their_mass_alone": 92, "by_their_bonds_alone": 210, "in_the_pure_crystal": 35}, "12 THz": {"by_the_defects": 160, "by_their_mass_alone": 59, "by_their_bonds_alone": 150, "in_the_pure_crystal": 100}}}, "lowest_resonance": {"frequency_THz": 3.5}, "the_guest's_neighbours": [{"to": "2 Si", "distance_Å": 2.13, "stretching_constant_eV_per_Å2": 13.9}, {"to": "2 Si", "distance_Å": 2.13, "stretching_constant_eV_per_Å2": 13.1}], "C's_neighbours_in_the_pure_crystal": [{"to": "3 Si", "distance_Å": 1.88, "stretching_constant_eV_per_Å2": 10.4}, {"to": "1 Si", "distance_Å": 1.9, "stretching_constant_eV_per_Å2": 9.7}], "principal_stiffnesses_against_moving_that_atom_alone_eV_per_Å2": {"Zn": [16.3, 21.0, 21.2], "C in the pure crystal": [23.9, 24.5, 24.5]}}}, "agreement": "At 300 K, 1e20 of these defects per cm³ lower the mean conductivity by 73% in r²SCAN, 79% in HSE06 and 75% in PBEsol. So the methods roughly agree on the added resistivity, whose largest value is 1.23 times the smallest. Beside that of the C that it replaces, the guest's mean stiffness is 14% lower in r²SCAN, 20% lower in HSE06 and 20% lower in PBEsol. In every method the change of the bonds alone scatters more than that of mass. The lowest resonance is at 4.0 THz in r²SCAN, 2.8 THz in HSE06 and 3.5 THz in PBEsol.", "structure": {"host": {"cell_in_Å": {"r²SCAN": {"a": 3.076, "c": 10.071}, "HSE06": {"a": 3.069, "c": 10.048}, "PBEsol": {"a": 3.079, "c": 10.08}}, "sites_in_r²SCAN": [["Si", "2a", 0.0, 0.0, 0.0], ["Si", "2b", 0.3333, 0.6667, 0.25], ["C", "2a", 0.0, 0.0, 0.1874], ["C", "2b", 0.3333, 0.6667, 0.4381]], "starting_structure": "a calculated one from the Alexandria database"}, "the_guest's_place_in_r²SCAN_as_fractions_of_the_cell": [0.32, 0.657, 0.434], "nearby_atoms_in_r²SCAN_in_Å_from_the_guest_with_x_along_a_and_y_in_the_plane_of_a_and_b": [["Zn", 0.0, 0.0, 0.0], ["Si", 0.08, -1.97, 0.76], ["Si", 0.01, 0.02, -2.12], ["Si", -1.65, 1.08, 0.76], ["Si", 1.72, 1.02, 0.78], ["C", -3.08, 0.05, 0.04], ["C", -1.52, -2.69, 0.04], ["C", 3.14, 0.03, 0.04], ["C", 0.03, -1.81, -2.59], ["C", 1.59, 2.73, 0.04], ["C", -1.56, 0.95, -2.59], ["C", 1.62, -2.73, 0.03], ["C", 1.6, 0.94, -2.58], ["C", -1.56, 2.79, 0.03], ["C", 0.03, -1.81, 2.64], ["C", -1.55, 0.95, 2.64], ["C", 1.6, 0.94, 2.64]]}, "notes": {"on all the methods": ["These values are for this defect alone, spread at random, with no clusters or precipitates. The higher concentrations may be far more than the crystal can dissolve.", "A charged defect comes with free carriers or with other defects that balance its charge, and their own scattering is left out, as is any heat that carriers conduct. For a shallow dopant, the free carriers can scatter more than the dopant does.", "The charge's pull on the ions is included only within the supercell. In 16 tests in r²SCAN, carrying it on to 11 Å by Coulomb's law typically raised the added resistivity by about 10% (from −4 to +21%), so it's probably a little low here, unless other charges screen that pull. The rates at the lowest frequencies typically rose by half, and at most nearly threefold, while some others fell. In 56 more tests it moved the lowest resonance by over 10% in about a tenth, and at most by a factor of two.", "Scattering by the defect's spin, or by its hopping between equivalent distortions, is left out.", "Spin–orbit coupling is left out.", "In r²SCAN, the added resistivity at 1e20 per cm³ changes by 4.5% without the finest mesh of wavevectors, by relaxation times, and by 11% if the second neighbours' own force constants come from the strain alone.", "The pure crystal's own force constants and scattering rates were calculated once beforehand, in 392 core-hours, which the runs below leave out.", "VASP prints its BRMIX warning once in a charged cell's first, rough run, since that starts from neutral atoms' density. That one is harmless."], "on PBEsol": ["Its highest filled level lies only 0.23 eV below the lowest empty one of that spin. The force constants are sensitive to that gap, and phonons may also scatter by exciting the electrons, which is left out."]}, "run_times": ["r²SCAN relaxation in VASP, 3 runs (72 to 256 atoms): 1,370 to 4,874 s each on 32 vCPUs (AMD EPYC, Intel Xeon).", "r²SCAN relaxation in VASP (72 atoms): 356 s on 16 vCPUs (AMD EPYC).", "r²SCAN force constants in VASP, 4 runs (72 atoms): 729 to 2,192 s each on 16 vCPUs (AMD EPYC, Intel Xeon).", "the change in the force constants, and the supercell's stability, 4 runs: 1 to 2 s each on 4 vCPUs (AMD EPYC, Intel Xeon).", "r²SCAN force constants in VASP, 8 runs (256 atoms): 3,237 to 11,304 s each on 32 vCPUs (AMD EPYC, Intel Xeon).", "the T-matrix, and the Boltzmann equation in phono3py, 3 runs: 245 to 254 s each on 16 vCPUs (Intel Xeon).", "the scattering's phase shifts, for any resonances, 3 runs: 75 to 93 s each on 16 vCPUs (AMD EPYC).", "HSE06 relaxation in VASP, 2 runs (72 atoms): 760 to 1,657 s each on 16 vCPUs (AMD EPYC, Intel Xeon).", "HSE06 single point, with the orbitals' phases, in VASP (72 atoms): 384 s on 16 vCPUs (AMD EPYC).", "HSE06 force constants in VASP, 3 runs (72 atoms): 1,289 to 3,012 s each on 16 vCPUs (AMD EPYC, Intel Xeon).", "PBEsol relaxation in VASP (72 atoms): 235 s on 16 vCPUs (Intel Xeon).", "PBEsol force constants in VASP (72 atoms): 1,112 s on 16 vCPUs (AMD EPYC)."]}